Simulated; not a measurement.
{"material": "amorphous SiO₂/largely crystalline HfO₂ with an oxide layer of 50% Al and 50% In", "family": "dipole layers between amorphous silica and largely crystalline hafnia", "design": {"dopant": "Al", "codopant": "In", "share": 50}, "added_cations_1e14_per_cm2": {"Al": 3.63, "In": 3.63}, "method": "Learned potentials made this structure. NEP89 quenched the two films, and PET-MAD relaxed them, and then, with every mass set to 25 u, melted the middle of the stack at 5000 K, held it at 3200 K for 4.5 ps, cooled it to 1400 K in 9 ps and then to 100 K, and relaxed it. r²SCAN at 500 eV (PAW, Γ point, dipole correction) then relaxed it for up to 12 steps, towards 0.12 eV/Å. Atoms tagged 0 stayed where the potentials put them, and those tagged 2 moved as one body. The undoped stacks' and crystalline oxides' values were calculated beforehand in the DFT code, with the same PAW files. A threshold shift is the vacuum step of a blank, which is the same stack with a layer of HfO₂, less this stack's.", "check_against_measurements": "This method missed its check: for six elements, differences between mean shifts were 0.32 V off, where 0.25 was allowed and predicting no change gives 0.44. That supports a large change's direction, and not its size. The other quantities are unchecked. Measured with Al alone, in other stacks: +40 mV for each 10¹⁴/cm² (Suarez-Segovia et al., IEEE Electron Device Letters), and +0.12 V for 0.56 nm of its oxide (Zheng et al., IEEE Transactions on Electron Devices, 2022). No measured shift was compared for In.", "limits": "There is no silicon channel, gate metal or fixed charge, and the layer was put at the interface by hand. The potentials have no explicit long-range electrostatics. PET-MAD's energies favour large dipoles more than r²SCAN's do, so it probably exaggerates differences between layers. The slab's free faces can set its gap. The melt's height is fixed by an assumed volume for each oxide, which the added thickness mostly repeats.", "note": "This is one small glass. Its step scatters from glass to glass by 0.6 to 1.2 V, depending on the layer, so only the mean of many is a prediction. A state's shares are as the DFT code divides it among the atoms, and another division would give other shares.", "zero_of_the_shifts": "The blank only adds HfO₂ to HfO₂, which should shift nothing, yet its vacuum step lies 0.26 ± 0.05 V from that of the stack with no layer, for an unknown cause. So the zero of these shifts is unsure by about that much, and those from the blank were mostly more negative than the measured ones.", "threshold_shift_of_all_cells_V": {"mean": 0.037, "standard_error": 0.075, "cells": 128, "mean_from_the_stack_with_no_layer": 0.302}, "r2SCAN": {"vacuum_step_hafnia_less_silica_eV": -1.039, "slab_gap_eV": 3.061, "highest_filled_state_shares": {"Si": 0.0, "O": 0.96, "Hf": 0.04, "Al": 0.0, "In": 0.0}, "lowest_empty_state_shares": {"Si": 0.01, "O": 0.51, "Hf": 0.11, "Al": 0.01, "In": 0.36}, "threshold_shift_V": -0.577, "largest_force_left_eV_per_angstrom": 0.081, "dopants": {"Al": {"effective_coordination_number": 4.53, "oxygen_bond_angstrom": 1.836, "share_of_its_oxygens_on_Si": 0.47, "share_of_its_oxygens_on_Hf": 0.65}, "In": {"effective_coordination_number": 4.51, "oxygen_bond_angstrom": 2.103, "share_of_its_oxygens_on_Si": 0.17, "share_of_its_oxygens_on_Hf": 0.89}}, "Si_O_Si_bridges": 42, "oxygens_on_one_Si": 12, "O_O_bonds": 0}, "structure_from_the_learned_potentials": {"cell_angstrom": [10.5, 10.5, 29.0], "elements": "Si O Si O O O O O O Si O O O O Si Si O Si O Si O O O O Si O Si Si O O Si O O Si Si Si O O O Si O Si O O O Si Si Si Si O O O O O O O O O O O Si Si O O Si O O Si O O O O Hf O O O O O O O O O O O Hf Hf Hf O Hf O O O O O Hf Hf O O Hf O Hf O O O Hf O O O O Hf Hf O O Hf O O O O Hf Hf O O Hf Hf O O Hf O O Hf O O O Hf Hf O O O Hf O Hf O Hf O O Al O O O O Al O In In O In In O O Al O Al O O", "tags": "11101010110010101110000110000110000010011010110111100110111000100001110011112122211211121222111221212222121122212221211121121112211112211221222211111111111111111111", "positions_angstrom": [[5.593, 5.566, 13.134], [9.699, 9.638, 12.231], [3.297, 9.476, 11.921], [9.895, 1.526, 6.353], [4.513, 2.973, 10.442], [2.95, 8.216, 5.631], [3.875, 8.614, 13.169], [3.954, 6.67, 9.056], [6.419, 6.378, 14.289], [9.007, 8.951, 10.938], [7.539, 0.433, 5.585], [5.524, 9.154, 5.556], [2.28, 7.109, 12.14], [8.316, 4.594, 7.997], [6.619, 7.19, 10.73], [4.426, 3.384, 8.879], [3.431, 2.78, 12.916], [7.211, 4.619, 9.171], [0.074, 0.854, 10.548], [0.412, 2.685, 6.896], [1.203, 8.597, 7.542], [1.874, 0.763, 8.521], [1.94, 2.366, 6.48], [7.202, 6.16, 9.667], [0.187, 5.732, 13.904], [10.326, 4.081, 6.331], [7.068, 9.426, 6.026], [8.041, 10.284, 8.626], [0.317, 2.795, 8.525], [5.776, 8.318, 9.975], [0.376, 0.333, 12.093], [9.375, 7.399, 7.577], [2.1, 6.208, 7.125], [9.219, 7.242, 5.959], [4.06, 9.236, 6.286], [2.875, 1.327, 7.331], [0.204, 1.452, 13.23], [3.12, 4.274, 8.551], [8.546, 5.795, 5.634], [7.372, 3.265, 12.028], [5.671, 6.5, 11.826], [1.636, 7.568, 6.353], [9.459, 6.73, 14.052], [5.764, 4.244, 8.526], [7.543, 3.718, 10.473], [3.202, 3.173, 11.398], [8.265, 1.59, 6.462], [4.291, 8.242, 9.31], [1.721, 5.85, 11.36], [1.988, 2.422, 10.641], [7.958, 9.971, 10.196], [0.289, 7.352, 5.426], [3.415, 0.221, 6.287], [0.493, 5.325, 12.336], [3.295, 8.937, 10.362], [9.588, 9.929, 8.29], [6.193, 4.131, 12.797], [4.334, 0.236, 11.926], [7.932, 7.827, 11.556], [7.849, 1.303, 8.04], [10.303, 8.498, 8.34], [2.657, 5.803, 8.6], [1.472, 6.049, 9.731], [7.112, 9.356, 7.658], [8.732, 4.411, 6.453], [4.313, 8.902, 7.837], [8.168, 8.371, 5.425], [1.034, 1.722, 9.555], [1.813, 10.118, 12.205], [10.098, 8.222, 9.966], [4.19, 2.051, 7.976], [7.878, 3.098, 5.96], [4.186, 9.789, 18.365], [6.876, 1.746, 12.142], [2.426, 6.49, 17.741], [0.512, 8.582, 19.66], [0.746, 4.244, 23.574], [1.799, 3.538, 18.298], [4.248, 4.244, 23.574], [0.747, 9.493, 23.575], [9.499, 1.835, 21.565], [4.029, 0.592, 19.845], [9.305, 6.022, 17.765], [7.748, 9.492, 23.574], [5.683, 7.021, 16.087], [5.686, 0.688, 13.225], [5.895, 7.148, 19.44], [4.249, 9.492, 23.574], [2.269, 7.435, 19.538], [5.998, 9.81, 21.755], [5.996, 1.837, 21.565], [9.499, 9.809, 21.754], [4.205, 8.316, 19.805], [2.238, 2.854, 15.347], [1.719, 7.837, 16.248], [2.497, 8.342, 23.145], [4.244, 7.052, 23.512], [2.392, 9.08, 17.992], [9.499, 3.093, 23.147], [1.931, 9.444, 15.196], [4.248, 5.677, 22.044], [7.75, 4.243, 23.575], [7.75, 7.051, 23.515], [4.249, 1.803, 23.522], [9.566, 7.16, 19.412], [2.498, 4.562, 21.756], [3.814, 7.382, 15.532], [6.783, 0.828, 16.986], [9.499, 4.557, 21.752], [5.998, 3.092, 23.148], [9.499, 8.342, 23.146], [9.076, 0.38, 17.917], [0.748, 7.051, 23.519], [4.249, 0.43, 22.049], [2.492, 7.088, 21.561], [3.933, 0.708, 16.988], [0.749, 1.802, 23.52], [9.388, 3.199, 17.957], [7.982, 4.715, 18.163], [0.404, 10.137, 18.206], [2.5, 1.84, 21.566], [4.449, 4.138, 16.09], [0.573, 3.096, 16.7], [2.498, 3.094, 23.149], [1.097, 0.767, 19.771], [7.386, 8.099, 15.915], [2.618, 2.049, 19.501], [5.999, 4.56, 21.756], [5.999, 7.086, 21.563], [5.286, 2.302, 16.804], [7.777, 8.259, 19.194], [0.76, 6.043, 19.948], [10.488, 8.446, 17.1], [7.749, 0.427, 22.047], [0.748, 5.679, 22.045], [6.151, 5.896, 17.725], [4.255, 5.8, 19.799], [7.748, 1.801, 23.517], [0.75, 0.43, 22.048], [7.704, 5.723, 19.903], [7.75, 5.677, 22.045], [9.501, 7.085, 21.563], [5.998, 8.342, 23.145], [2.499, 9.814, 21.757], [5.584, 8.48, 17.694], [3.127, 7.084, 13.719], [1.514, 6.508, 14.628], [1.114, 1.19, 17.07], [2.888, 4.74, 11.341], [4.354, 2.887, 18.561], [8.346, 1.885, 17.058], [4.858, 1.882, 14.789], [7.951, 8.038, 13.879], [3.604, 4.774, 17.998], [6.824, 9.711, 13.682], [7.64, 9.437, 17.418], [2.498, 0.816, 15.392], [7.076, 3.274, 17.026], [4.069, 5.395, 13.707], [9.789, 2.757, 13.985], [8.7, 3.46, 12.877], [3.736, 3.52, 14.493], [0.046, 4.285, 14.753], [9.42, 2.137, 15.623]]}, "structure_after_r2SCAN": {"cell_angstrom": [10.5, 10.5, 29.0], "elements": "Si O Si O O O O O O Si O O O O Si Si O Si O Si O O O O Si O Si Si O O Si O O Si Si Si O O O Si O Si O O O Si Si Si Si O O O O O O O O O O O Si Si O O Si O O Si O O O O Hf O O O O O O O O O O O Hf Hf Hf O Hf O O O O O Hf Hf O O Hf O Hf O O O Hf O O O O Hf Hf O O Hf O O O O Hf Hf O O Hf Hf O O Hf O O Hf O O O Hf Hf O O O Hf O Hf O Hf O O Al O O O O Al O In In O In In O O Al O Al O O", "tags": "11101010110010101110000110000110000010011010110111100110111000100001110011112122211211121222111221212222121122212221211121121112211112211221222211111111111111111111", "positions_angstrom": [[5.606, 5.541, 12.992], [9.695, 9.616, 12.222], [3.3, 9.494, 11.859], [9.895, 1.526, 6.353], [4.497, 2.971, 10.441], [2.95, 8.216, 5.631], [3.874, 8.584, 13.066], [3.954, 6.67, 9.056], [6.431, 6.409, 14.094], [9.004, 8.943, 10.916], [7.539, 0.433, 5.585], [5.524, 9.154, 5.556], [2.215, 7.098, 12.07], [8.316, 4.594, 7.997], [6.61, 7.207, 10.646], [4.426, 3.384, 8.879], [3.334, 2.78, 12.887], [7.206, 4.668, 9.14], [0.069, 0.83, 10.538], [0.412, 2.685, 6.896], [1.203, 8.597, 7.542], [1.874, 0.763, 8.521], [1.94, 2.366, 6.48], [7.194, 6.238, 9.534], [0.179, 5.705, 13.81], [10.326, 4.081, 6.331], [7.068, 9.426, 6.026], [8.041, 10.284, 8.626], [0.317, 2.795, 8.525], [5.751, 8.368, 9.972], [0.381, 0.3, 12.07], [9.375, 7.399, 7.577], [2.1, 6.208, 7.125], [9.219, 7.242, 5.959], [4.06, 9.236, 6.286], [2.875, 1.327, 7.331], [0.284, 1.418, 13.22], [3.12, 4.274, 8.551], [8.546, 5.795, 5.634], [7.412, 3.255, 11.956], [5.645, 6.423, 11.654], [1.636, 7.568, 6.353], [9.485, 6.734, 13.954], [5.764, 4.244, 8.526], [7.606, 3.824, 10.453], [3.167, 3.178, 11.365], [8.265, 1.59, 6.462], [4.276, 8.246, 9.296], [1.682, 5.829, 11.295], [1.958, 2.423, 10.623], [7.958, 9.97, 10.195], [0.289, 7.352, 5.426], [3.415, 0.221, 6.287], [0.46, 5.268, 12.249], [3.259, 8.957, 10.31], [9.588, 9.929, 8.29], [6.232, 4.107, 12.725], [4.315, 0.266, 11.883], [7.917, 7.813, 11.507], [7.849, 1.303, 8.04], [10.303, 8.498, 8.34], [2.657, 5.803, 8.6], [1.435, 6.038, 9.68], [7.112, 9.356, 7.658], [8.732, 4.411, 6.453], [4.313, 8.902, 7.837], [8.168, 8.371, 5.425], [1.018, 1.712, 9.542], [1.811, 10.085, 12.192], [10.108, 8.219, 9.965], [4.19, 2.051, 7.976], [7.878, 3.098, 5.96], [4.245, 9.784, 18.06], [6.905, 1.736, 11.942], [2.472, 6.477, 17.55], [0.598, 8.592, 19.549], [0.763, 4.21, 23.305], [1.756, 3.689, 18.237], [4.264, 4.21, 23.305], [0.764, 9.459, 23.306], [9.516, 1.8, 21.296], [3.955, 0.563, 19.517], [9.412, 5.755, 17.479], [7.764, 9.458, 23.305], [5.655, 6.962, 15.902], [5.739, 0.74, 13.102], [5.952, 7.116, 19.202], [4.265, 9.458, 23.305], [2.324, 7.466, 19.33], [6.015, 9.776, 21.486], [6.013, 1.803, 21.296], [9.515, 9.775, 21.485], [4.264, 8.314, 19.529], [2.271, 2.891, 15.324], [1.683, 7.753, 16.112], [2.514, 8.308, 22.876], [4.261, 7.018, 23.243], [2.426, 9.076, 17.764], [9.515, 3.059, 22.878], [1.511, 9.522, 15.274], [4.265, 5.643, 21.775], [7.766, 4.209, 23.306], [7.767, 7.017, 23.246], [4.266, 1.769, 23.252], [9.682, 7.108, 19.047], [2.514, 4.528, 21.487], [3.758, 7.427, 15.378], [6.796, 0.79, 17.025], [9.515, 4.523, 21.483], [6.015, 3.058, 22.879], [9.515, 8.308, 22.877], [9.204, 0.234, 17.56], [0.764, 7.017, 23.25], [4.266, 0.396, 21.78], [2.509, 7.054, 21.292], [4.06, 0.543, 16.503], [0.765, 1.768, 23.251], [9.378, 3.037, 17.917], [7.994, 4.616, 17.965], [0.505, 10.056, 18.064], [2.516, 1.806, 21.297], [4.52, 4.218, 15.943], [0.566, 3.201, 16.683], [2.514, 3.06, 22.88], [0.974, 0.697, 19.645], [7.406, 8.006, 15.755], [2.482, 1.982, 19.186], [6.016, 4.526, 21.487], [6.015, 7.051, 21.294], [5.341, 2.26, 16.586], [7.824, 8.193, 18.956], [0.802, 6.037, 19.669], [10.48, 8.131, 17.222], [7.766, 0.393, 21.778], [0.764, 5.645, 21.776], [6.199, 5.843, 17.502], [4.311, 5.769, 19.563], [7.765, 1.767, 23.248], [0.766, 0.396, 21.779], [7.741, 5.691, 19.643], [7.767, 5.642, 21.776], [9.518, 7.051, 21.294], [6.014, 8.308, 22.875], [2.516, 9.78, 21.488], [5.608, 8.408, 17.443], [3.134, 7.052, 13.597], [1.526, 6.449, 14.508], [1.372, 1.322, 17.251], [2.874, 4.749, 11.285], [4.246, 2.775, 18.236], [8.403, 1.798, 16.938], [5.074, 2.068, 14.573], [7.98, 8.063, 13.769], [3.637, 4.748, 17.825], [6.869, 9.776, 13.615], [7.667, 9.367, 17.225], [2.327, 0.835, 15.282], [7.147, 3.198, 16.748], [4.09, 5.39, 13.587], [9.861, 2.735, 13.936], [8.725, 3.373, 12.843], [3.772, 3.549, 14.408], [0.052, 4.284, 14.686], [9.561, 2.084, 15.563]]}, "run_times": ["melt and quench of 2 cells with the learned potential PET-MAD, 64 runs (164 atoms): 1,983 to 5,738 s each on 4 vCPUs (AMD EPYC, Intel Xeon).", "r²SCAN relaxation, 128 runs (164 atoms): 97 to 1,461 s each on 16 vCPUs (AMD EPYC, Intel Xeon).", "HSE06 single point, 4 runs (164 atoms): 412 to 609 s each on 16 vCPUs (AMD EPYC)."]}